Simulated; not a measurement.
{"formula": "Ag12InAl3", "space_group": "P4/mmm", "property": "electric field gradients and quadrupole couplings", "method": {"name": "r²SCAN", "program": "dft", "known_error": "In our tests on 74 crystals, 83 quadrupole couplings of various elements lay typically 10% from the measured ones, and within 25% four times in five, though small ones can be far off."}, "notes": ["Spin–orbit coupling is left out, which can move the gradients at and beside In. In our tests it moved some heavy elements' by next to nothing, and Bi's in Bi₂Se₃ by over half."], "caution": "Some of these results are doubtful; see the notes after them.", "values": {"sites": null}, "structure": {"cell": {"a": 4.125, "c": 16.053}, "sites": [["Ag", "1a", 0, 0, 0], ["Ag", "1b", 0, 0, 0.5], ["Ag", "2g", 0, 0, 0.2554], ["Ag", "4i", 0, 0.5, 0.1331], ["Ag", "4i", 0, 0.5, 0.3778], ["In", "1c", 0.5, 0.5, 0], ["Al", "1d", 0.5, 0.5, 0.5], ["Al", "2h", 0.5, 0.5, 0.2552]], "relaxed_in": "r²SCAN", "starting_structure": "a calculated one from the Alexandria database"}, "ground_state": {"method": "r²SCAN", "program": "dft", "energy_above_hull_meV_per_atom": 39, "magnetic_order": "none"}, "notes_on_the_results": {"notes": ["The gradients are for atoms at rest. Vzz is the tensor's principal value of largest size, in 10²¹ V/m², and η its asymmetry. C_Q is the size of eQVzz/h, for ²⁷Al, which has spin 5/2 and Q = +146.6 mb (Stone, IAEA, INDC(NDS)-0833, 2021). A site's number counts its element's sites in the structure's order. None is given as a value, since a gradient at Al didn't settle.", "The gradient at Al1 didn't settle, since its Vzz of about +0.38 changes by 0.13 on a coarser mesh of k-points.", "The gradient at Al2 didn't settle, since its Vzz of about +0.13 changes by 0.14 on a coarser mesh of k-points.", "Vzz at other sites: Ag1 −2.79, Ag2 −2.02, Ag3 −2.47, Ag4 −3.33, Ag5 −3.70, In +1.03. Vzz at In is unsure, since it changes much with the k-points.", "At another element's site that isn't called unsure, a coarser mesh of k-points may change the gradient by up to a quarter, or by 0.04 × 10²¹ V/m² where it is small."]}, "run_times": {"this_property": ["r²SCAN single point with electric field gradients (16 atoms, 676 k-points): 9 s on 16 vCPUs (AMD EPYC).", "r²SCAN single point with electric field gradients (16 atoms, 324 k-points): 18 s on 4 vCPUs (AMD EPYC).", "Together these used 3.6 vCPU-minutes."]}}